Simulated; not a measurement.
{"formula": "CsRb3Zn2Pb2", "space_group": "Pm", "property": "electric field gradients and quadrupole couplings", "method": {"name": "r²SCAN", "program": "dft", "known_error": "In our tests on 74 crystals, 83 quadrupole couplings of various elements lay typically 10% from the measured ones, and within 25% four times in five, though small ones can be far off."}, "notes": ["The gradients are for atoms at rest. Vzz is the tensor's principal value of largest size. A coupling is the size of eQVzz/h, for the isotope's tabulated quadrupole moment Q (Stone, IAEA, INDC(NDS)-0833, 2021). A site's number counts its element's sites in the structure's order.", "Spin–orbit coupling is left out, which can move the gradients at and beside Pb. In our tests it moved some heavy elements' by next to nothing, and Bi's in Bi₂Se₃ by over half.", "We haven't compared a gradient at Pb1 and Pb2 with measurement, so the known error doesn't cover it.", "The remaining notes are on the crystal's structure and ground state.", "Without spin–orbit coupling, the gap in r²SCAN of a compound of Pb, Bi or Po can be far wider than the real one, as it is in PbTe and Bi₂Te₃."], "structure": {"cell": {"a": 6.959, "b": 6.887, "c": 7.394, "beta": 109.23}, "sites": [["Cs", "1a", 0, 0, 0], ["Rb", "1a", 0.3393, 0, 0.6741], ["Rb", "1b", 0.0487, 0.5, 0.335], ["Rb", "1b", 0.7073, 0.5, 0.6605], ["Zn", "2c", 0.5297, 0.2501, 0.1677], ["Pb", "1a", 0.7513, 0, 0.4246], ["Pb", "1b", 0.2957, 0.5, 0.9183]], "relaxed_in": "r²SCAN", "starting_structure": "a calculated one from the Open Quantum Materials Database"}, "values": {"sites": {"Cs": {"Vzz_1e21_V_per_m2": -3.95, "asymmetry": 0.17, "isotope": "133Cs", "quadrupole_coupling_size_MHz": 0.328, "highest_NQR_line_MHz": 0.07}, "Rb1": {"Vzz_1e21_V_per_m2": 1.35, "asymmetry": 0.7, "isotope": "87Rb", "quadrupole_coupling_size_MHz": 4.35, "highest_NQR_line_MHz": 2.34}, "Rb2": {"Vzz_1e21_V_per_m2": -2.21, "asymmetry": 0.16, "isotope": "87Rb", "quadrupole_coupling_size_MHz": 7.13, "highest_NQR_line_MHz": 3.58}, "Rb3": {"Vzz_1e21_V_per_m2": 1.24, "asymmetry": 0.77, "isotope": "87Rb", "quadrupole_coupling_size_MHz": 3.99, "highest_NQR_line_MHz": 2.18}, "Zn": {"Vzz_1e21_V_per_m2": -11.7, "asymmetry": 0.35, "Vzz_axis": "towards a neighbouring Pb", "isotope": "67Zn", "quadrupole_coupling_size_MHz": 34.7, "highest_NQR_line_MHz": 10.2}, "Pb1": {"Vzz_1e21_V_per_m2": -9.64, "asymmetry": 0.67}, "Pb2": {"Vzz_1e21_V_per_m2": 7.51, "asymmetry": 0.04}}}, "ground_state": {"method": "r²SCAN", "program": "dft", "energy_above_hull_meV_per_atom": 8, "magnetic_order": "none"}, "run_times": {"this_property": ["r²SCAN single point with electric field gradients (8 atoms, 120 k-points): 34 s on 4 vCPUs (Intel Xeon)."]}}